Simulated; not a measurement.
{"formula": "C38H32F2N2Si2", "space_group": "P-1", "property": "spin–orbit splittings at the band edges", "method": {"name": "r²SCAN with spin–orbit coupling", "program": "dft", "known_error": "In our tests on 11 semiconductors with no atom heavier than tellurium, r²SCAN's split-off energies were typically 5% under the measured ones (in Carrier and Wei, arXiv:cond-mat/0403409), while its gaps are usually too narrow, and its spin splittings have had only one test against measurement (Sakano et al., arXiv:1205.3005)."}, "notes": ["The bands, and so the gap, were made self-consistent with spin–orbit coupling, with no atom moved.", "The crystal has an inversion, which with time reversal keeps every level twofold, so no band's spins are split.", "Coordinates of k are in the reciprocal axes of the conventional cell.", "The remaining notes are on the crystal's structure and ground state.", "In a crystal of molecules, the gap in r²SCAN+rVV10 was typically 35 to 45% narrower than by G₀W₀ in our tests."], "values": {"r²SCAN_gap_without_the_coupling_eV": 2.2, "r²SCAN_gap_with_the_coupling_eV": 2.2, "valence_top_at": "near k = (0.17, 0.17, 0.25)", "conduction_bottom_at": "zone-boundary point k = (0.5, −0.5, 0)", "valence_spin_splitting_meV": 0, "valence_spin_splitting_coefficient_α_eV_Å": 0, "conduction_spin_splitting_meV": 0, "conduction_spin_splitting_coefficient_α_eV_Å": 0}, "structure": {"cell": {"a": 7.775, "b": 8.803, "c": 11.21, "alpha": 94.01, "beta": 105.1, "gamma": 97.41}, "sites": [["N", "2i", 0.0475, 0.0517, 0.0414], ["H", "2i", 0.0215, 0.5798, 0.2323], ["H", "2i", 0.0204, 0.9516, 0.7423], ["H", "2i", 0.1105, 0.841, 0.1768], ["H", "2i", 0.121, 0.7467, 0.4145], ["H", "2i", 0.1452, 0.4554, 0.6128], ["H", "2i", 0.1353, 0.6836, 0.8374], ["H", "2i", 0.2032, 0.9486, 0.5938], ["H", "2i", 0.3044, 0.7258, 0.9813], ["H", "2i", 0.3289, 0.4526, 0.4658], ["H", "2i", 0.351, 0.6355, 0.8499], ["H", "2i", 0.3321, 0.9973, 0.4119], ["H", "2i", 0.381, 0.5245, 0.1157], ["H", "2i", 0.3499, 0.1534, 0.8962], ["H", "2i", 0.3798, 0.3205, 0.7321], ["H", "2i", 0.461, 0.7551, 0.4219], ["H", "2i", 0.4788, 0.9116, 0.9072], ["Si", "2i", 0.3205, 0.2448, 0.2466], ["C", "2i", -0.0003, 0.2382, 0.8853], ["C", "2i", 0.0169, 0.138, 0.3354], ["C", "2i", 0.0404, 0.7471, 0.4803], ["C", "2i", 0.0505, 0.3835, 0.8549], ["C", "2i", 0.0871, 0.8603, 0.5809], ["C", "2i", 0.0882, 0.1953, 1.0006], ["C", "2i", 0.1089, 0.3654, 0.5356], ["C", "2i", 0.1688, 0.2499, 0.3502], ["C", "2i", 0.1913, 0.4869, 0.9359], ["C", "2i", 0.2122, 0.3643, 0.4513], ["C", "2i", 0.2245, 0.2984, 0.0868], ["C", "2i", 0.2478, 0.6417, 0.8997], ["C", "2i", 0.2757, 0.4424, 0.0514], ["C", "2i", 0.4017, 0.9652, 0.344], ["C", "2i", 0.4173, 0.0619, 0.252], ["C", "2i", 0.4202, 0.1201, 0.8291], ["C", "2i", 0.4372, 0.2146, 0.737], ["C", "2i", 0.4733, 0.8281, 0.3495], ["C", "2i", 0.5073, 0.0164, 0.1654], ["F", "2i", 0.4844, 0.3848, 0.3076]], "relaxed_in": "r²SCAN+rVV10", "starting_structure": "a measured one from the Crystallography Open Database"}, "ground_state": {"method": "r²SCAN+rVV10", "program": "dft", "energy_above_hull_meV_per_atom": 215, "magnetic_order": "none"}, "notes_on_the_results": {"notes": ["Without the coupling, neither edge is a threefold level that lies clear of the other bands, so no split-off energy is given."]}, "run_times": {"this_property": ["r²SCAN single point, 2 runs (76 atoms): 8 s (12 k-points) and 28 s (60 k-points) on 16 vCPUs (AMD EPYC).", "r²SCAN single point with band energies, 2 runs (76 atoms, 12 k-points): 23 s (bands at 55 k-points) and 30 s (bands at 81 k-points) on 16 vCPUs (AMD EPYC).", "r²SCAN+SOC single point with band energies (76 atoms, 12 k-points, with a search for the band edges over many further k-points): 29 s on 16 vCPUs (AMD EPYC).", "Together these used 31 vCPU-minutes."]}}